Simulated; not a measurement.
{"series": "Guests put into the same voids of amorphous Ru₃₇Ta₃₇N₂₆, in which only the guest changes", "guest": "Bi", "host": "amorphous Ru₃₇Ta₃₇N₂₆", "what": "One extra Bi atom, put in turn into each cell's roomiest void and the roomiest that lies 4.5 Å or more from that, and the lowest way that was found out of the place in which it comes to rest. That can be the site of a host atom, which it has pushed away. These are single hops, often uphill or with neighbours moving too, and not a path across the film.", "method": "Plane-wave PAW DFT in our DFT code, in neutral cells at the host's own lattice, with a Gaussian smearing of 0.1 eV and no vibrational terms. r²SCAN relaxed the atoms to about 0.025 eV/Å, and ran climbing-image elastic bands to 0.06, at the one k-point (¼, ¼, ¼) and without the program's default test that a top has only one unstable direction. Its energies are single points with a search for lower electronic states, on a shifted 2×2×2 mesh, with a smooth cutoff centred on 510 eV, and are extrapolated to no smearing. PBEsol and RPBE have the same structures, scaled to the host's volume in that functional, with no relaxation or search of their own, so a very low barrier can come out negative. They start from r²SCAN's state, or for a foreign guest from V to Ni afresh, with a moment on it.", "search": "The learned potential PET-MAD-S 1.6 let the guest fall, up to six times, to any lower state that it found within 2 Å or behind a barrier under 0.3 eV. It then pulled it in up to 16 directions until it rested in a well 2 Å or more away, and relaxed up to six of those paths. r²SCAN ran up to four of the lowest. From r²SCAN's start, another learned potential then made bands to up to 32 points around the guest, and r²SCAN ran up to three of the lowest. Where r²SCAN met a lower start, both searches proposed again from there, for up to six rounds in all. r²SCAN's lowest band from the last start that moves the guest 1.8 Å or more is given, with any that ends in a well preferred.", "definitions": "The solution energy is the cell's with the guest, less the host's and that of an atom of the guest's element. Where the host relaxed to a lower state once the guest was taken out, that state is the reference (host_settled_by_eV). The barrier is the path's top over its start, and the top over the element is the sum of those two. Any settling of the glass along the path counts in its top and end. Where the guest's resting place includes the chief moves of a still lower state, which the same cell reached once a guest was taken out in another run, that one is the reference (host_settled_in_another_run_by_eV). An element's reference is its crystal, relaxed in each functional: rhombohedral Bi. A rate is (kT/h) exp(−barrier/kT), with that prefactor assumed, for a guest that is already at the start. It ignores the hop back, and so is no rate of diffusion. Neighbours lie within 0.45 Å of the sum of the two covalent radii. Charges and volumes are Bader's, and are null where the program warned of unstable basins at or beside the guest, and for Be, whose charges proved erratic. Moments are Hirshfeld's, and in a host that is otherwise no magnet a small one on the cell alone may be an artefact. atoms_near lists those within 3.6 Å of the guest, by their x, y and z from it in Å. band is at the one k-point, and gives each image's distance of the guest from its start in Å, and its energy in eV. Of the other bands, an unfinished one was usually stopped as too high, so its top is no saddle, and one to no well ends under 0.05 eV below its top. band's_warnings are the program's own codes. estimated_change_at_a_relaxed_volume_eV comes from the pressures and the bulk modulus, and isn't included in any value.", "lab_check": "This missed its check. It rests on three loose measurements of Cu's activation energy, with a mark of 25% on average. The last probably includes the energy of solution, and our mean top over the element is 58% under it. We found no value that we could use for amorphous Ta–N, Ta–Si–N, Ti–Si–N, W–N or a carbide. In 32 scored cases in metallic glasses the same barrier was on average 53% off, and too low in all. So these single hops' barriers and rates shouldn't be taken for those of long-range diffusion. No solution energy was checked.", "known_errors": "Sites differ, so in nitrides and carbides a case's mean solution energy has a standard error of about 0.24 eV (34% of its typical size), and its mean barrier one of 0.23 eV (18%). In other hosts those are 0.16 eV (26%) and 0.18 eV (16%). A missed path leaves a barrier too high, and a missed site leaves a solution energy too high and usually its barrier too low. A settling of the glass that no run exposed counts as binding, and leaves a solution energy too low. The later rounds of the search lowered the first round's top by over 0.1 eV in 161 of 791 voids. In 5% of hops the motion across the top is chiefly the host's, so the barrier of the guest's own step may differ. In 15 cases, a search twice as hard from another seed moved 90 solution energies by a mean of 0.24 eV (31% of their mean size): 22 down and 14 up by over 0.1 eV, and at worst by 2.0. It moved 88 barriers by a mean of 0.29 eV (22% of their mean size): 22 down and 24 up by over 0.1 eV, and at worst by 2.5. It moved those 15 cases' mean barriers by a mean of 0.16 eV (12% of their mean size). Going from the one k-point to the mesh moved 1309 barriers of voids and vacancies by a mean of 0.05 eV (5% of their mean size), and a 3×3×3 mesh then moved 16 voids' barriers by a mean of 0.02 eV (1% of their mean size). VASP's r²SCAN, on the same structures, differed from 23 barriers by a mean of 0.005 eV (0.5% of their mean size). The test of a top's order left 13 voids' barriers unchanged, 12 of them in metallic glasses. Three more, in trial cells of nitrides, gave no comparison, as the repeat found a lower start. No larger cell was tried.", "the_host": {"cells": "3 periodic cells with no surface, chosen from four or five for a low energy and no strong Bragg peak, though so small a cell can be partly ordered or demixed. Learned potentials quenched them from the melt (NEP89, under 1 GPa, at about 40 and 100 K/ps), with springs to keep hot anions from pairing. The learned PET-MAD-S 1.6 annealed each briefly and kept whichever of 540 or more local disturbances, swaps of unlike atoms among them, lowered it, and r²SCAN relaxed it to about zero stress. Such a glass can still settle further, and a deposited film can be more porous, less pure or crystalline.", "atoms_in_a_cell": {"N": 28, "Ru": 40, "Ta": 40}, "in_r²SCAN_without_spin": {"density_g_cm3": 13.24, "one_cell's_rough_bulk_modulus_GPa": 230, "states_at_the_Fermi_level_per_eV_and_atom": 0.48, "mean_Bader_charges_e": {"N": -1.59, "Ru": -0.57, "Ta": 1.68}}}, "over_the_voids": {"solution_energy_eV": {"count": 6, "mean": {"r²SCAN": 2.8, "PBEsol": 2.23, "RPBE": 2.63}, "r²SCAN's_range": [0.81, 4.05], "r²SCAN's_standard_error": 0.48, "methods'_agreement_beyond_0.05_eV": {"on_each_member's_sign": {"agree": 6, "disagree": 0}, "on_each_pair's_order": {"agree": 14, "disagree": 1}}}, "barrier_eV": {"count": 6, "mean": {"r²SCAN": 3.5, "PBEsol": 3.65, "RPBE": 3.27}, "r²SCAN's_range": [1.45, 4.59], "r²SCAN's_standard_error": 0.53, "methods'_agreement_beyond_0.05_eV": {"on_each_member's_sign": {"agree": 6, "disagree": 0}, "on_each_pair's_order": {"agree": 12, "disagree": 2, "too_close_to_tell": 1}}}, "top_over_the_element_eV": {"count": 6, "mean": {"r²SCAN": 6.3, "PBEsol": 5.88, "RPBE": 5.9}, "r²SCAN's_range": [4.4, 7.96], "r²SCAN's_standard_error": 0.51, "methods'_agreement_beyond_0.05_eV": {"on_each_member's_sign": {"agree": 6, "disagree": 0}, "on_each_pair's_order": {"agree": 14, "disagree": 1}}}}, "voids": [{"cell": 1, "barrier_eV": {"PBEsol": 4.25, "RPBE": 4.22}, "end_over_start_eV": {"PBEsol": 3.41, "RPBE": 3.55}, "log10_of_the_hop's_rate_per_s": {"100 °C": {"r²SCAN": -48.6, "PBEsol": -44.5, "RPBE": -44.1, "spread": 4.5}, "400 °C": {"r²SCAN": -20.9, "PBEsol": -18.7, "RPBE": -18.4, "spread": 2.5}}, "host_settled_in_another_run_by_eV": {"r²SCAN": 0.14}, "in_r²SCAN": {"start's_distance_from_the_void_Å": 0.7, "at_the_start": {"neighbours": {"Ru": {"count": 5, "shortest_Å": 2.64, "mean_Å": 2.74}, "Ta": {"count": 5, "shortest_Å": 2.88, "mean_Å": 3.2}}, "charge_e": -0.02, "volume_Å³": 21.4, "moment_μB": 0.0, "atoms_near": "Ru 0.99 1.99 -1.41; Ru -2.59 -0.63 -0.47; Ru -1.28 -1.75 1.62; Ru -0.56 -1.74 -2.10; Ru 1.25 -0.82 2.44; Ta -0.83 1.38 2.39; N 0.18 0.03 -2.94; Ta 0.77 -2.96 0.04; Ta 2.08 -0.53 -2.25; N 1.18 1.23 2.74; N 2.27 -2.12 -0.93; N -2.08 2.33 0.93; Ta 3.19 -0.91 0.56; N 3.27 1.19 0.55; Ta -1.81 0.55 -3.04"}, "host_atoms_displaced_over_1_Å_at_the_start": {"N": 2}, "rise_in_the_cell's_pressure_on_insertion_GPa": 6.22, "estimated_change_at_a_relaxed_volume_eV": {"solution_energy": -0.69, "barrier": -0.51}, "at_the_top": {"neighbours": {"Ru": {"count": 5, "shortest_Å": 2.53, "mean_Å": 2.76}, "Ta": {"count": 6, "shortest_Å": 2.87, "mean_Å": 3.25}}, "charge_e": 0.02, "volume_Å³": 21.9, "moment_μB": 0.0, "atoms_near": "Ru -0.31 0.10 -2.50; Ru 0.61 -2.42 0.76; Ru -1.58 -2.10 -0.67; Ta 1.97 1.95 0.75; N 0.47 1.96 2.12; Ta -0.81 0.51 2.77; Ru -1.02 2.63 0.96; N 0.36 2.91 -0.58; Ru 2.85 -0.62 0.69; Ta -0.82 2.41 -2.12; Ta 1.52 -1.04 2.83; Ta -1.96 -2.03 2.05; Ta -3.03 0.09 -1.81; N -2.81 -0.03 2.20"}, "moving_most_across_the_top": "the guest", "at_the_end": {"neighbours": {"Ru": {"count": 6, "shortest_Å": 2.6, "mean_Å": 2.8}, "Ta": {"count": 5, "shortest_Å": 2.76, "mean_Å": 3.03}}, "charge_e": -0.18, "volume_Å³": 20.0, "moment_μB": 0.0}, "jump_Å": 4.07, "neighbours_left_behind": 7, "other_atoms_that_moved_over_1_Å": ["Ta 2.1"], "band": [[0.0, 0.0], [0.1, 0.49], [0.2, 0.97], [0.3, 1.49], [0.2, 0.67], [0.2, 0.81], [1.4, 2.34], [1.7, 4.01], [2.9, 4.52], [3.9, 3.78], [4.1, 3.52]], "moved_with_spin": false, "rise_in_the_cell's_pressure_from_start_to_top_GPa": 1.89}}, {"cell": 1, "took_the_site_of_a_host_atom": "Ta", "solution_energy_eV": {"r²SCAN": 3.37, "PBEsol": 2.52, "RPBE": 2.82}, "barrier_eV": {"r²SCAN": 4.59, "PBEsol": 4.61, "RPBE": 4.21}, "top_over_the_element_eV": {"r²SCAN": 7.96, "PBEsol": 7.13, "RPBE": 7.03}, "end_over_start_eV": {"r²SCAN": 4.15, "PBEsol": 4.02, "RPBE": 3.76}, "log10_of_the_hop's_rate_per_s": {"100 °C": {"r²SCAN": -49.1, "PBEsol": -49.4, "RPBE": -44.0, "spread": 5.4}, "400 °C": {"r²SCAN": -21.2, "PBEsol": -21.4, "RPBE": -18.4, "spread": 3.0}}, "in_r²SCAN": {"start's_distance_from_the_void_Å": 2.1, "at_the_start": {"neighbours": {"N": {"count": 1, "shortest_Å": 2.39, "mean_Å": 2.39}, "Ru": {"count": 1, "shortest_Å": 2.77, "mean_Å": 2.77}, "Ta": {"count": 6, "shortest_Å": 2.93, "mean_Å": 3.23}}, "charge_e": 0.14, "volume_Å³": 25.1, "moment_μB": 0.0}, "host_atoms_displaced_over_1_Å_at_the_start": {"N": 4, "Ru": 3, "Ta": 2}, "rise_in_the_cell's_pressure_on_insertion_GPa": 5.26, "estimated_change_at_a_relaxed_volume_eV": {"solution_energy": -0.52, "barrier": -0.7}, "at_the_top": {"neighbours": {"N": {"count": 1, "shortest_Å": 2.58, "mean_Å": 2.58}, "Ru": {"count": 1, "shortest_Å": 2.98, "mean_Å": 2.98}, "Ta": {"count": 7, "shortest_Å": 2.68, "mean_Å": 2.92}}, "charge_e": -0.45, "volume_Å³": 24.8, "moment_μB": 0.0}, "moving_most_across_the_top": "the guest", "at_the_end": {"neighbours": {"Ru": {"count": 3, "shortest_Å": 2.69, "mean_Å": 2.84}, "Ta": {"count": 6, "shortest_Å": 2.77, "mean_Å": 2.97}}, "charge_e": -0.44, "volume_Å³": 23.7, "moment_μB": 0.0}, "jump_Å": 3.35, "neighbours_left_behind": 4, "other_atoms_that_moved_over_1_Å": ["Ta 2.2", "Ta 1.5", "N 1.5", "Ru 1.3", "N 1.1"], "band": [[0.0, 0.0], [0.7, 0.02], [0.1, 0.09], [0.1, 0.14], [0.1, 0.39], [0.1, 0.77], [0.5, 2.09], [1.5, 3.65], [2.5, 4.58], [3.3, 4.11], [3.4, 4.06]], "moved_with_spin": false, "rise_in_the_cell's_pressure_from_start_to_top_GPa": 2.74}}, {"cell": 2, "solution_energy_eV": {"r²SCAN": 0.81, "PBEsol": 0.5, "RPBE": 0.93}, "barrier_eV": {"r²SCAN": 3.59, "PBEsol": 3.3, "RPBE": 3.15}, "top_over_the_element_eV": {"r²SCAN": 4.4, "PBEsol": 3.79, "RPBE": 4.08}, "end_over_start_eV": {"r²SCAN": 3.53, "PBEsol": 3.17, "RPBE": 3.1}, "log10_of_the_hop's_rate_per_s": {"100 °C": {"r²SCAN": -35.6, "PBEsol": -31.6, "RPBE": -29.7, "spread": 5.9}, "400 °C": {"r²SCAN": -13.7, "PBEsol": -11.5, "RPBE": -10.4, "spread": 3.3}}, "in_r²SCAN": {"start's_distance_from_the_void_Å": 1.4, "at_the_start": {"neighbours": {"Ru": {"count": 2, "shortest_Å": 2.9, "mean_Å": 3.11}, "Ta": {"count": 6, "shortest_Å": 2.85, "mean_Å": 3.03}}, "charge_e": -0.67, "volume_Å³": 28.7, "moment_μB": 0.0, "atoms_near": "Ta 1.16 -0.36 2.58; Ru 1.19 2.49 0.86; Ta -2.92 0.19 0.25; Ta -1.23 -2.36 1.24; Ta 1.79 1.55 -1.74; Ta -0.94 2.71 -0.77; N 1.37 -0.20 -2.85; N -0.04 2.14 -2.53; Ru 3.25 0.63 0.29; N 0.61 -2.55 2.09; N -0.47 -3.30 -0.41; N -2.84 -1.12 1.79; Ta -0.63 0.32 -3.48; N -3.16 -0.57 -1.55; N -0.89 -1.67 -3.05"}, "host_atoms_displaced_over_1_Å_at_the_start": {"N": 3, "Ta": 1}, "rise_in_the_cell's_pressure_on_insertion_GPa": 3.42, "estimated_change_at_a_relaxed_volume_eV": {"solution_energy": -0.24, "barrier": -0.25}, "at_the_top": {"neighbours": {"Ru": {"count": 3, "shortest_Å": 2.73, "mean_Å": 2.91}, "Ta": {"count": 4, "shortest_Å": 2.71, "mean_Å": 2.97}}, "charge_e": -0.28, "volume_Å³": 27.1, "moment_μB": 0.0, "atoms_near": "Ta -0.82 -0.43 2.55; Ru -0.44 2.66 0.41; Ta 0.00 1.53 -2.31; Ta 2.11 -2.05 -0.09; Ru 2.03 2.01 -0.71; Ru 1.94 -0.50 2.30; N -0.20 -0.31 -3.18; N 2.53 -0.98 -1.83; N -0.96 -2.64 1.72; Ta 1.97 2.10 1.89; N 0.89 -3.12 -1.47"}, "moving_most_across_the_top": "Ru, 2.9 Å from the guest", "at_the_end": {"neighbours": {"Ru": {"count": 3, "shortest_Å": 2.73, "mean_Å": 2.82}, "Ta": {"count": 4, "shortest_Å": 2.75, "mean_Å": 2.88}}, "charge_e": -0.33, "volume_Å³": 26.8, "moment_μB": 0.0}, "jump_Å": 1.98, "neighbours_left_behind": 4, "other_atoms_that_moved_over_1_Å": ["Ru 1.8"], "band": [[0.0, 0.0], [0.1, 0.1], [0.2, 0.39], [0.5, 1.25], [0.8, 2.08], [1.1, 3.0], [1.4, 3.42], [1.6, 3.57], [1.8, 3.51], [2.0, 3.48]], "other_bands'_tops_eV": ["5.49 (unfinished)"], "moved_with_spin": false, "rise_in_the_cell's_pressure_from_start_to_top_GPa": 1.49}}, {"cell": 2, "solution_energy_eV": {"r²SCAN": 3.73, "PBEsol": 2.88, "RPBE": 3.55}, "barrier_eV": {"r²SCAN": 2.42, "PBEsol": 2.91, "RPBE": 2.36}, "top_over_the_element_eV": {"r²SCAN": 6.15, "PBEsol": 5.79, "RPBE": 5.91}, "end_over_start_eV": {"r²SCAN": 2.33, "PBEsol": 2.69, "RPBE": 2.28}, "log10_of_the_hop's_rate_per_s": {"100 °C": {"r²SCAN": -19.8, "PBEsol": -26.4, "RPBE": -18.9, "spread": 7.5}, "400 °C": {"r²SCAN": -5.0, "PBEsol": -8.6, "RPBE": -4.5, "spread": 4.1}}, "in_r²SCAN": {"start's_distance_from_the_void_Å": 2.1, "at_the_start": {"neighbours": {"Ru": {"count": 2, "shortest_Å": 2.7, "mean_Å": 2.96}, "Ta": {"count": 7, "shortest_Å": 2.83, "mean_Å": 3.19}}, "charge_e": -0.37, "volume_Å³": 26.2, "moment_μB": 0.0}, "host_atoms_displaced_over_1_Å_at_the_start": {"N": 4, "Ru": 4, "Ta": 2}, "rise_in_the_cell's_pressure_on_insertion_GPa": 3.33, "estimated_change_at_a_relaxed_volume_eV": {"solution_energy": -0.23, "barrier": -0.45}, "at_the_top": {"neighbours": {"Ru": {"count": 1, "shortest_Å": 2.68, "mean_Å": 2.68}, "Ta": {"count": 7, "shortest_Å": 2.86, "mean_Å": 2.96}}, "charge_e": -0.76, "volume_Å³": 26.2, "moment_μB": 0.0, "atoms_near": "Ru -2.55 0.49 -0.67; Ta 2.40 1.00 -1.20; Ta -1.40 2.12 1.32; Ta 1.41 0.74 2.40; Ta -0.55 -0.65 -2.78; Ta 2.15 -1.84 0.75; N 0.96 -2.82 -0.81; Ta -0.77 -3.03 0.38; Ta -2.38 -0.76 1.92; N 1.42 -1.35 2.59; N -2.03 2.60 -0.57; N 1.61 -0.32 -2.99; N -1.05 -2.26 2.37"}, "moving_most_across_the_top": "Ru, 5.4 Å from the guest", "at_the_end": {"neighbours": {"Ru": {"count": 1, "shortest_Å": 2.66, "mean_Å": 2.66}, "Ta": {"count": 7, "shortest_Å": 2.84, "mean_Å": 2.97}}, "charge_e": -0.74, "volume_Å³": 25.8, "moment_μB": 0.0}, "jump_Å": 3.61, "neighbours_left_behind": 7, "other_atoms_that_moved_over_1_Å": ["N 3.0", "Ru 2.1", "N 2.0", "Ta 1.8", "Ru 1.8", "Ru 1.3"], "band": [[0.0, 0.0], [0.5, 0.4], [0.8, 1.14], [1.0, 1.78], [1.4, 2.09], [1.4, 1.93], [1.7, 2.06], [2.7, 2.14], [3.1, 2.3], [3.4, 2.48], [3.6, 2.28]], "other_bands'_tops_eV": ["3.18 (unfinished)"], "moved_with_spin": false, "rise_in_the_cell's_pressure_from_start_to_top_GPa": 2.43}}, {"cell": 3, "solution_energy_eV": {"r²SCAN": 4.05, "PBEsol": 3.5, "RPBE": 4.06}, "barrier_eV": {"r²SCAN": 1.45, "PBEsol": 1.91, "RPBE": 1.36}, "top_over_the_element_eV": {"r²SCAN": 5.5, "PBEsol": 5.41, "RPBE": 5.41}, "end_over_start_eV": {"r²SCAN": 0.09, "PBEsol": 0.98, "RPBE": 0.02}, "log10_of_the_hop's_rate_per_s": {"100 °C": {"r²SCAN": -6.7, "PBEsol": -13.0, "RPBE": -5.4, "spread": 7.6}, "400 °C": {"r²SCAN": 2.3, "PBEsol": -1.2, "RPBE": 3.0, "spread": 4.2}}, "in_r²SCAN": {"start's_distance_from_the_void_Å": 1.3, "at_the_start": {"neighbours": {"Ru": {"count": 2, "shortest_Å": 2.73, "mean_Å": 2.8}, "Ta": {"count": 7, "shortest_Å": 2.83, "mean_Å": 2.94}}, "charge_e": -0.5, "volume_Å³": 22.2, "moment_μB": 0.0, "atoms_near": "N 2.66 0.58 0.05; Ru -1.27 -2.35 -0.56; Ta -2.69 -0.37 0.80; Ta -1.31 2.53 0.11; Ta 0.27 -2.01 2.02; Ru -1.17 0.97 2.44; Ta -1.48 -0.33 -2.48; N 0.57 -0.68 -2.88; N 1.85 -2.31 0.61; Ta 1.70 1.57 1.97; Ta 2.35 -1.13 -1.57; Ta 1.94 2.06 -1.15; N -1.85 1.64 -1.89; N 1.71 -0.48 2.57; N 0.29 3.21 -0.97"}, "host_atoms_displaced_over_1_Å_at_the_start": {"N": 3}, "rise_in_the_cell's_pressure_on_insertion_GPa": 3.75, "estimated_change_at_a_relaxed_volume_eV": {"solution_energy": -0.27, "barrier": -0.32}, "at_the_top": {"neighbours": {"Ru": {"count": 2, "shortest_Å": 2.63, "mean_Å": 2.84}, "Ta": {"count": 5, "shortest_Å": 2.7, "mean_Å": 2.86}}, "charge_e": -0.37, "volume_Å³": 23.3, "moment_μB": 0.0, "atoms_near": "Ru -1.74 0.73 1.83; N 2.13 -1.08 1.23; Ta -2.43 -0.87 -0.79; Ta 2.49 0.96 0.53; Ta -1.14 2.13 -1.29; Ta 0.51 -2.70 0.56; N 2.64 -0.13 -1.42; Ru 0.24 2.67 1.42; N -0.53 -2.19 2.38; N 0.64 2.33 -2.25; Ta 1.00 -0.88 3.03; N -1.96 0.59 -2.62; N 0.53 -1.63 -3.16"}, "moving_most_across_the_top": "Ta, 2.7 Å from the guest", "at_the_end": {"neighbours": {"Ru": {"count": 2, "shortest_Å": 2.69, "mean_Å": 2.7}, "Ta": {"count": 7, "shortest_Å": 2.8, "mean_Å": 3.17}}, "charge_e": -0.41, "volume_Å³": 25.7, "moment_μB": 0.0}, "jump_Å": 2.25, "neighbours_left_behind": 4, "other_atoms_that_moved_over_1_Å": ["Ru 2.2", "N 1.4", "N 1.1"], "band": [[0.0, 0.0], [0.2, 0.04], [0.5, 0.64], [0.8, 1.22], [1.2, 1.19], [1.5, 1.47], [1.7, 0.88], [1.8, 0.62], [1.8, 0.39], [1.9, 0.4], [2.2, 0.14]], "band's_warnings": ["neb_end_point"], "other_bands'_tops_eV": ["2.45 (unfinished)", "3.94 (unfinished)"], "moved_with_spin": false, "rise_in_the_cell's_pressure_from_start_to_top_GPa": 1.75}}, {"cell": 3, "took_the_site_of_a_host_atom": "Ru", "solution_energy_eV": {"r²SCAN": 2.4, "PBEsol": 1.8, "RPBE": 2.32}, "barrier_eV": {"r²SCAN": 4.39, "PBEsol": 4.92, "RPBE": 4.32}, "top_over_the_element_eV": {"r²SCAN": 6.79, "PBEsol": 6.72, "RPBE": 6.64}, "end_over_start_eV": {"r²SCAN": 1.42, "PBEsol": 1.49, "RPBE": 1.43}, "log10_of_the_hop's_rate_per_s": {"100 °C": {"r²SCAN": -46.4, "PBEsol": -53.5, "RPBE": -45.5, "spread": 8.0}, "400 °C": {"r²SCAN": -19.7, "PBEsol": -23.7, "RPBE": -19.2, "spread": 4.5}}, "in_r²SCAN": {"start's_distance_from_the_void_Å": 3.7, "at_the_start": {"neighbours": {"Ru": {"count": 6, "shortest_Å": 2.74, "mean_Å": 2.95}, "Ta": {"count": 6, "shortest_Å": 3.0, "mean_Å": 3.19}}, "charge_e": -0.17, "volume_Å³": 22.6, "moment_μB": 0.0}, "host_atoms_displaced_over_1_Å_at_the_start": {"N": 1, "Ru": 2, "Ta": 1}, "rise_in_the_cell's_pressure_on_insertion_GPa": 4.1, "estimated_change_at_a_relaxed_volume_eV": {"solution_energy": -0.32, "barrier": -0.75}, "at_the_top": {"neighbours": {"Ru": {"count": 3, "shortest_Å": 2.52, "mean_Å": 2.56}, "Ta": {"count": 6, "shortest_Å": 2.65, "mean_Å": 3.25}}, "charge_e": -0.23, "volume_Å³": 23.4, "moment_μB": 0.0, "atoms_near": "Ru 2.49 0.31 0.24; Ru 0.84 2.28 -0.70; Ru -2.02 -0.10 1.68; Ta -0.72 -2.44 0.73; N -2.90 0.59 -0.08; Ta 0.03 -1.43 -2.66; Ta -2.09 0.97 -2.04; N -1.04 2.98 0.13; N 0.30 -2.95 -1.30; N -1.97 -1.09 -2.53; Ta 0.75 1.61 -3.07; Ta -3.16 -1.40 -0.92; Ru 2.59 -2.26 0.99"}, "moving_most_across_the_top": "Ru, 2.5 Å from the guest", "at_the_end": {"neighbours": {"Ru": {"count": 5, "shortest_Å": 2.51, "mean_Å": 2.8}, "Ta": {"count": 5, "shortest_Å": 2.89, "mean_Å": 3.13}}, "charge_e": -0.21, "volume_Å³": 22.8, "moment_μB": 0.0}, "jump_Å": 2.7, "neighbours_left_behind": 7, "other_atoms_that_moved_over_1_Å": ["Ru 3.4", "Ta 1.3"], "band": [[0.0, 0.0], [0.1, 0.41], [1.0, 1.74], [1.7, 3.86], [2.1, 4.5], [2.4, 4.07], [2.1, 2.4], [1.8, 0.94], [2.0, 1.5], [2.3, 1.63], [2.7, 1.5]], "band's_warnings": ["neb_end_point"], "other_bands'_tops_eV": ["4.72", "6.38 (unfinished)"], "moved_with_spin": false, "rise_in_the_cell's_pressure_from_start_to_top_GPa": 3.32}}], "run_times": ["a search for paths on the learned potential PET-MAD-S 1.6 (109 atoms): 7,136 s on 16 vCPUs (AMD EPYC).", "r²SCAN relaxations and elastic bands in our DFT code, for a guest in a void, 10 runs (109 atoms): 31 to 158 s each on one H100.", "searches for saddles and their ends with a learned potential, and not DFT, 6 runs (109 atoms): 22 to 97 s each on one shared H100.", "searches for lower electronic states, and single points in r²SCAN, PBEsol and RPBE, in our DFT code, 7 runs (108 to 109 atoms): 48 to 137 s each on one H100.", "a search for paths on the learned potential PET-MAD-S 1.6 (109 atoms): 4,558 s on 4 vCPUs (AMD EPYC).", "r²SCAN relaxation of an element's crystal in our DFT code (2 atoms): 18 s on 8 vCPUs (AMD EPYC).", "PBEsol relaxation of an element's crystal in our DFT code (2 atoms): 12 s on 8 vCPUs (AMD EPYC).", "RPBE relaxation of an element's crystal in our DFT code (2 atoms): 13 s on 8 vCPUs (AMD EPYC).", "searches for lower electronic states, and single points in r²SCAN, PBEsol and RPBE, in our DFT code, 2 runs (108 atoms): 45 to 55 s each on one H200."]}